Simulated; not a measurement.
{"step": "HCOOH* → COOH* + H*", "face": "Rh(100)", "about": "Part of a network of reactions for the thermal atomic layer deposition of Rh on itself. The slab was cut from the crystal at rev-vdW-DF2's lattice (a = 3.811 Å), and is 7.6 Å thick, with its lowest 60% of atoms held. In rev-vdW-DF2 its surface energy is 14% above that of the lowest face that was tried, (111). In rev-vdW-DF2's tests of this slab with Cl, CO and an adatom, a finer k-mesh than the energies' moved an energy of adsorption by up to 0.01 eV (0.6%), a wider cell (where the site was the same) by 0.007 eV (0.4%), and more held layers by 0.02 eV (1.1%), where the percentages are of those energies' mean size.", "method": "Plane-wave PAW DFT in our DFT code. rev-vdW-DF2 made the structures and vibrations, from starts that learned potentials proposed, and r²SCAN+rVV10, optB88-vdW and RPBE are single points on those structures. optB88-vdW is close kin to rev-vdW-DF2, so their agreement shows little, and RPBE has no dispersion, so it binds large fragments too weakly. A star marks what is adsorbed. Each fragment is alone in its cell on a clean face, where a film that grows is crowded and rough. Energies are electronic, with no zero-point energy unless they say so. The slab is Rh80, with its lowest 48 atoms held, in a cell of 1.16 nm² by 25 Å, with a dipole correction. Its k-mesh is 2×2 shifted for structures and 3×3 for energies, which are extrapolated from a Gaussian smearing of 0.2 eV. Each energy had a search for lower electronic states. rev-vdW-DF2's also tested for a magnet, and the other methods have spin only where it found one. Wavenumbers are with the slab held still, so by the reduced mass the stretch of a bond to one of its atoms is too low, by up to about half where that atom is much the lighter. Reactants and products are each at their lowest found, and apart, from runs that aren't among those timed here. Free molecules and solids were relaxed in rev-vdW-DF2 too, in cells and meshes of their own, and each method has one cutoff for them and the slab. Atoms count as bonded within 1.22 times the sum of their covalent radii plus 0.1 Å, and hollows of different stacking aren't told apart.", "search": "The learned potential PET-MAD began 18 scans and 40 guesses with the bonds half made, and refined the lowest, which it also tried at 24 other places. Another learned potential climbed from 32 copies of the lowest tops. DFT tried 3 of the lowest paths, and a lower one may exist. Moves between sites and conformers are taken to be faster than the step. One calculator jumped between all these structures, which is the likely cause of any warning on its trajectory's energy.", "known_errors": ["Against 15 barriers of small molecules on Ru, Rh, Ir and NiAl, derived from measurements (three are those of functionals that match molecular beams, one of them RPBE), the mean absolute error was 0.41 eV (46% of the mean size) in rev-vdW-DF2, 0.50 (55%) in r²SCAN+rVV10, 0.35 (39%) in optB88-vdW and 0.16 (18%) in RPBE. On average rev-vdW-DF2 put the 7 from the gas 0.56 eV (77%) too low, the 5 splittings on the surface 0.29 eV (31%) too low and the 3 recombinations 0.28 eV (22%) too high. In rev-vdW-DF2, 29 differences between them of over 0.2 eV (0.87 on average) were 58% off, and 86% had the right sign. So rev-vdW-DF2 missed our pass mark (0.2 eV and 25%, with differences under 50% off and 85% right in sign). RPBE met it. Trends between faces are barely tested. No measured case had a halogen, a precursor or a large ligand, or was on Mo or a silicide.", "A random 162 steps were searched again on PET-MAD alone, about three times as hard and from another seed. In rev-vdW-DF2 its top was over 0.1 eV lower (about 14% of a typical barrier) in 24, and that much higher in 11. Only 10 of the lower ones were converged saddles that lead to the products, and those were at most 0.5 eV lower.", "As a test of the program alone, VASP made r²SCAN+rVV10 single points on the same structures for 1099 steps of smaller fragments without spin. Its barriers differed from our DFT code's by a mean 0.004 eV (0.6% of their mean size), and by at most 0.03."], "outcome": "The top is a saddle that was converged on DFT's forces, with a negative curvature along its mode. DFT relaxations from its two sides gave the structures before and after it. Those could stop at 0.05 eV/Å, so either may be a shelf and no true minimum.", "top_above_the_reactants_eV": {"rev-vdW-DF2": 0.22, "r²SCAN+rVV10": 0.07, "optB88-vdW": 0.32, "RPBE": 0.56, "range": "0.49 eV, 168% of their mean size (0.25 eV without RPBE)"}, "top_above_the_free_molecule_eV": {"rev-vdW-DF2": -0.56, "r²SCAN+rVV10": -0.9, "optB88-vdW": -0.51, "RPBE": 0.39, "range": "1.29 eV, 219% of their mean size (0.39 eV without RPBE)", "signs": "differ, but only by RPBE's"}, "reaction_energy_eV": {"rev-vdW-DF2": -0.78, "r²SCAN+rVV10": -1.0, "optB88-vdW": -0.67, "RPBE": -0.4, "range": "0.60 eV, 84% of their mean size (0.33 eV without RPBE)", "signs": "agree"}, "rates": {"about": "By transition-state theory, at kT/h over the highest in free energy of the top and the two sides, with no tunnelling, diffusion or count of equivalent paths. Where two fragments meet, a constant is per site, and is to be multiplied by both coverages. The adsorbate's atoms vibrate harmonically on a rigid slab, with imaginary modes and those under 50 cm⁻¹ raised to that, which understates the entropy of what is loosely bound.", "°C": [200, 300, 400], "forward": {"rev-vdW-DF2_zero_point_change_to_the_top_eV": -0.12, "rev-vdW-DF2_prefactor_over_the_top_at_300_°C_per_s": "2.1e+11", "log10_rate_constant_per_s": {"rev-vdW-DF2": [10.2, 10.4, 10.5], "r²SCAN+rVV10": [11.8, 11.7, 11.7], "optB88-vdW": [9.2, 9.6, 9.9], "RPBE": [6.6, 7.4, 8.0], "range": [5.2, 4.3, 3.7], "range_without_RPBE": [2.6, 2.1, 1.8]}}, "backward": {"rev-vdW-DF2_zero_point_change_to_the_top_eV": 0.02, "rev-vdW-DF2_prefactor_over_the_top_at_300_°C_per_s": "4.1e+12", "log10_rate_constant_per_s": {"rev-vdW-DF2": [1.8, 3.7, 5.0], "r²SCAN+rVV10": [1.0, 3.0, 4.5], "optB88-vdW": [1.9, 3.8, 5.1], "RPBE": [2.2, 4.0, 5.3], "range": [1.2, 1.0, 0.8], "range_without_RPBE": [0.9, 0.8, 0.6]}}, "from_the_gas": {"about": "Of an ideal gas that is trapped at every collision, and then either leaves or takes this step, on 15 sites a nm².", "collisions_per_site_and_s_at_10_Pa": [12000.0, 11000.0, 10000.0], "log10_chance_per_collision": {"rev-vdW-DF2": [0.0, -0.1, -0.2], "r²SCAN+rVV10": [0.0, 0.0, 0.0], "optB88-vdW": [0.0, -0.2, -0.5], "RPBE": [-8.2, -7.5, -7.0], "range": [8.2, 7.5, 7.0], "range_without_RPBE": [0.0, 0.2, 0.5]}}}, "in_rev-vdW-DF2": {"apart": {"HCOOH*": "O to 1 Rh", "H*": "H to 2 Rh", "COOH*": "O to 2 Rh; C to 2 Rh"}, "along_the_path": {"before": {"eV_against_the_top_on_the_structures_mesh": -0.01, "parting_C2–H3_Å": 1.18, "bonded": "O to 2 Rh; C to 2 Rh; H to 1 Rh"}, "top": {"eV_against_the_top_on_the_structures_mesh": 0.0, "parting_C2–H3_Å": 1.32, "bonded": "O to 2 Rh; C to 2 Rh; H to 1 Rh"}, "after": {"eV_against_the_top_on_the_structures_mesh": -0.94, "parting_C2–H3_Å": 2.86, "bonded": "O to 2 Rh; C to 2 Rh; H to 2 Rh"}}, "at_the_top": {"bonds_to_the_slab_Å": {"O1–Rh(s)": [2.15, 2.17], "C2–Rh(s)": [2.09, 2.26], "H3–Rh(s)": [1.69]}, "own_bonds_Å": {"O1–C2": 1.36, "C2–H3": 1.32, "C2–O4": 1.39, "O4–H5": 0.98}, "bader_charge_e": -0.49, "bader_charges_e": {"O1": -1.0, "C2": 0.95, "H3": 0.01, "O4": -1.02, "H5": 0.57}, "work_function_eV": {"clean": 5.37, "with_it": 5.08}, "d_band_centre_of_the_bonded_atoms_when_clean_eV": -1.69, "largest_move_of_a_slab_atom_Å": 0.12, "wavenumbers_cm-1": "98i 134 196 235 255 309 452 562 795 886 1018 1062 1240 1746 3562", "structure_Å": "O1 0.00 0.00 1.59; C2 0.06 -1.36 1.60; H3 -1.16 -1.82 1.72; O4 0.59 -1.87 2.77; H5 0.97 -1.11 3.26; Rh(s) -1.40 0.61 0.05; Rh(s) 1.39 0.59 0.05; Rh(s) -1.41 -2.18 0.09; Rh(s) 1.30 -2.11 0.08"}}, "notes": ["No barrier was sought between the gas and its adsorbed state."], "run_times": ["a search for a fragment's poses with the learned potential PET-MAD (85 atoms): 1,050 s on 16 vCPUs (Intel Xeon).", "a search for a step's saddles with the learned potential PET-MAD (85 atoms): 1,929 s on 16 vCPUs (AMD EPYC).", "rev-vdW-DF2 search for a saddle and its ends in our DFT code, with the learned potential PET-MAD choosing the steps, 2 runs (85 atoms): 579 to 4,052 s each on 16 vCPUs (AMD EPYC).", "rev-vdW-DF2 relaxation of a slab in our DFT code (80 atoms): 67 s on 16 vCPUs (Intel Xeon).", "rev-vdW-DF2 single point on a slab in our DFT code, with a search for lower electronic states, 3 runs (80 to 85 atoms): 36 to 509 s each on 16 vCPUs (AMD EPYC).", "r²SCAN+rVV10 single point on a slab in our DFT code, with a search for lower electronic states, 2 runs (80 to 85 atoms): 157 to 234 s each on 16 vCPUs (AMD EPYC).", "optB88-vdW single point on a slab in our DFT code, with a search for lower electronic states, 2 runs (80 to 85 atoms): 92 to 129 s each on 16 vCPUs (AMD EPYC, Intel Xeon).", "RPBE single point on a slab in our DFT code, with a search for lower electronic states, 2 runs (80 to 85 atoms): 65 to 153 s each on 16 vCPUs (AMD EPYC, Intel Xeon).", "searches for saddles and their ends with a learned potential, and not DFT (85 atoms): 36 s on one shared H100.", "rev-vdW-DF2 force constants of an adsorbate by finite differences in our DFT code (85 atoms): 1,147 s on 16 vCPUs (Intel Xeon)."]}